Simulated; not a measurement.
{"formula": "Th2Se5", "space_group": "Pbcn", "property": "an insulator's quasiparticle gap, as photoemission measures it", "method": {"name": "G₀W₀, starting from the crystal as relaxed in r²SCAN", "program": "dft", "settings": {"start": "PBE"}, "as_run": ["G₀W₀ from PBE, by the DFT code, on the structure that r²SCAN relaxed in the DFT code, with the screening's full dependence on frequency and without spin–orbit coupling or phonons. G₀W₀'s gap includes the effect of the self-energy's off-diagonal terms."], "by_quantity": ["band gap, least direct gap: G₀W₀ from PBE"], "in_general": "One step of many-body perturbation theory corrects a starting functional's band edges for screened exchange and correlation. Excitons, phonons and spin–orbit coupling, which usually lower absorption edges, are left out. Started from r²SCAN it averaged 0.1 eV above 24 simple solids' measured gaps, and started from HSE06 0.3, scattering by 0.2. Those tests extrapolated the basis, where this calculation takes the DFT code's correction for it, and their errors needn't hold where compact d or f levels form a band edge. None of these tests had the self-energy's off-diagonal terms. The DFT code calculates the quasiparticle levels. Our own scripts extrapolate them in k-points, apply the DFT code's correction for the incomplete basis and the effect of its off-diagonal terms, interpolate the corrections onto the crystal's denser bands, and for heavy atoms may estimate spin–orbit coupling from its effect in r²SCAN.", "caveats": ["One step of GW depends on its start. From PBE it usually leaves gaps too narrow, most with shallow filled d levels, or where it more than doubles PBE's gap."]}, "caution": "Some of these results are doubtful; see the notes after them.", "values": {"band_gap_by_G₀W₀_from_PBE_in_eV": 1.38, "least_direct_gap_by_G₀W₀_from_PBE_in_eV": 1.4, "excess_of_the_least_direct_gap_over_the_band_gap_by_G₀W₀_from_PBE_in_eV": 0.01}, "structure": {"cell": {"a": 8.029, "b": 10.722, "c": 8.041}, "sites": [["Th", "8d", 0.262, 0.1471, -0.0129], ["Se", "4c", 0, 0.7496, 0.25], ["Se", "8d", 0.11, 0.1021, 0.3596], ["Se", "8d", 0.1325, 0.3927, 0.1162]], "relaxed_in": "r²SCAN", "starting_structure": "a measured one from the Crystallography Open Database"}, "notes_on_the_results": {"notes": ["G₀W₀ from PBE, by the DFT code, on the structure that r²SCAN relaxed in the DFT code, with the screening's full dependence on frequency and without spin–orbit coupling or phonons. G₀W₀'s gap includes the effect of the self-energy's off-diagonal terms.", "Band gap by G₀W₀: 1.38 eV, indirect, from the zone-boundary point k = (0.5, 0.5, 0) to the zone-boundary point k = (0.5, 0, 0). At their nearest, the two edges' k-points lie 0.29 Å⁻¹ apart. The least direct gap is 1.40 eV, at the zone-boundary point k = (0.5, 0, 0). Other k-points, in another valley or along a flat band, lie so near an edge in energy that whether the gap is direct is too close to tell. Taken at face value, the valence band is 0.01 eV lower at the zone-boundary point k = (0.5, 0, 0) than at the zone-boundary point k = (0.5, 0.5, 0). Here k is in the reciprocal axes of the conventional cell.", "In PBE, G₀W₀'s two edge states lie 0.85 eV apart. The quasiparticles' weights Z are 0.74 at the top and 0.74 at the bottom.", "Convergence: 8 k-points, with the screening and the empty bands cut off at 100 eV, give an unconverged 1.43 eV between the two states that form the edges once the basis is corrected, but before the bands mix. Extrapolating the mesh, from 4 and 8 points, changes that by +0.06 eV. The DFT code's own correction for the incomplete basis, taken from two further runs on that finer mesh, one without it and one with it and with the program's own choice of bands and screening cutoff, changes it by −0.06 eV. The self-energy's off-diagonal terms, which let the bands mix, are from one more run on that mesh, with more bands, and change the gap by −0.05 eV. An edge lies between the mesh's points, where the correction is interpolated. The numerical error is about ±0.26 eV, mostly from the basis. That error's share from the basis isn't measured for this crystal, but is taken as 40% of the correction, and at least 0.25 eV. That of the mixing is taken as 2% of the gap.", "PBE can mix the empty f levels of Th with the d levels, which the off-diagonal terms can undo. The weights Z, the gaps between the same states and any remark on the bands' order are for the states before they mix. The compact f levels of Th converge very slowly with the basis in GW, so where they form a band edge, the gap rests on the DFT code's correction for that basis, and may be off by a few tenths of an eV. Spin–orbit coupling changes r²SCAN's gap by under 0.02 eV.", "The self-energy's off-diagonal terms, which G₀W₀ usually leaves out, are included here. They change its band gap by −0.05 eV, and that figure may be off by an amount that isn't measured for this crystal. But for Th their effect is less sure, and may be overstated."], "on_the_method": {"caveats": ["PBE can mix the empty f levels of Th with the d levels, which the off-diagonal terms can undo. The weights Z, the gaps between the same states and any remark on the bands' order are for the states before they mix. The compact f levels of Th converge very slowly with the basis in GW, so where they form a band edge, the gap rests on the DFT code's correction for that basis, and may be off by a few tenths of an eV.", "The self-energy's off-diagonal terms, which G₀W₀ usually leaves out, are included here. They change its band gap by −0.05 eV, and that figure may be off by an amount that isn't measured for this crystal. But for Th their effect is less sure, and may be overstated.", "An edge lies between the mesh's points, where the correction is interpolated. The numerical error is about ±0.26 eV, mostly from the basis. That error's share from the basis isn't measured for this crystal, but is taken as 40% of the correction, and at least 0.25 eV. That of the mixing is taken as 2% of the gap."], "uncertainty_of_the_calculation": {"band gap": "0.26 eV"}}}, "run_times": {"this_calculation": ["G₀W₀@PBE quasiparticle energies with their ground state, 2 runs (28 atoms, 1,780 bands, 100 eV screening cutoff): 22 min (4 k-points) and 22 min (8 k-points) on 16 vCPUs.", "G₀W₀@PBE quasiparticle energies without the basis correction, with their ground state (28 atoms, 8 k-points, 1,780 bands, 100 eV screening cutoff): 2.9 min on 16 vCPUs (Intel Xeon).", "G₀W₀@PBE quasiparticle energies with the basis correction, with their ground state (28 atoms, 8 k-points, 1,205 bands, 101 eV screening cutoff): 68 s on 16 vCPUs (Intel Xeon).", "G₀W₀@PBE quasiparticle energies with the basis correction and off-diagonal terms, with their ground state (28 atoms, 8 k-points, 1,401 bands, 101 eV screening cutoff): 3.0 min on 16 vCPUs (Intel Xeon).", "r²SCAN single point with band energies, 2 runs (28 atoms, 3×3×3 k-mesh): 35 s (bands at 1 k-point) and 37 s (bands at 3 k-points) on 4 vCPUs (Intel Xeon).", "r²SCAN+SOC single point with band energies (28 atoms, 3×3×3 k-mesh, with a search for the band edges over many further k-points): 4.6 min on 16 vCPUs (Intel Xeon).", "Together these used 15 vCPU-hours."]}}